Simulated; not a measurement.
{"series": "Ions by the loss of H from GeH2Iₙ, in the gas", "what_changes": "the number of I ligands, n", "about": "These values are gathered from the members' own records, and the series may have further members that aren't given here. A pair of members is compared in the methods that have both. The methods disagree on it if two put it in opposite orders, each by more than any stated margin, and it's otherwise too close to tell if one is within that margin. Signs are counted likewise. A percentage is null where the mean size is within the margin. Agreement between methods doesn't show that they're right.", "quantities": [{"quantity": "the threshold at 0 K of dissociative attachment, with the electron on what is lost, in eV", "methods_and_checks": ["A threshold is the least energy that an electron has to bring for the parts at rest, with no barrier or resonance calculated, and a negative one means that the step gives out energy. Single points in PySCF, in a triple-zeta basis with diffuse functions (quadruple zeta for CCSD(T)), on ωB97X-D3(BJ) structures, with a shared spin–orbit shift and, unless the value is vertical, zero-point energy. A member may never have been made. Each ion has the lowest form that any start reached. Other isomers weren't searched for, and may lie lower. Thresholds of attachment aren't checked against measurements."], "members": [{"member": "e⁻ + GeH2 → GeH + H⁻", "ωB97M-V": 2.14, "PBE0-D3(BJ)": 2.23, "r²SCAN-D4": 2.17, "B2GP-PLYP-D3(BJ)": 2.33, "CCSD(T)": 2.2}, {"member": "e⁻ + GeH2I → GeHI + H⁻", "ωB97M-V": 1.13, "PBE0-D3(BJ)": 1.36, "r²SCAN-D4": 1.38, "B2GP-PLYP-D3(BJ)": 1.38, "CCSD(T)": 1.23}, {"member": "e⁻ + GeH2I2 → GeHI2 + H⁻", "ωB97M-V": 2.44, "PBE0-D3(BJ)": 2.49, "r²SCAN-D4": 2.38, "B2GP-PLYP-D3(BJ)": 2.63, "CCSD(T)": 2.55}], "agreement": {"margin": 0.05, "all methods": {"on_each_member's_sign": {"agree": 3, "disagree": 0}, "on_each_pair's_order": {"agree": 3, "disagree": 0}}, "PBE0-D3(BJ) against ωB97M-V": {"on_each_member's_sign": {"agree": 3, "disagree": 0}, "on_each_pair's_order": {"agree": 3, "disagree": 0}, "mean_difference": 0.123, "mean_absolute_difference_as_percent_of_the_mean_size": 6.5, "mean_absolute_difference_in_changes_between_members_as_percent_of_their_mean_size": 13.7}, "r²SCAN-D4 against ωB97M-V": {"on_each_member's_sign": {"agree": 3, "disagree": 0}, "on_each_pair's_order": {"agree": 3, "disagree": 0}, "mean_difference": 0.0733, "mean_absolute_difference_as_percent_of_the_mean_size": 6.0, "mean_absolute_difference_in_changes_between_members_as_percent_of_their_mean_size": 23.7}, "B2GP-PLYP-D3(BJ) against ωB97M-V": {"on_each_member's_sign": {"agree": 3, "disagree": 0}, "on_each_pair's_order": {"agree": 3, "disagree": 0}, "mean_difference": 0.21, "mean_absolute_difference_as_percent_of_the_mean_size": 11.0, "mean_absolute_difference_in_changes_between_members_as_percent_of_their_mean_size": 4.6}, "CCSD(T) against ωB97M-V": {"on_each_member's_sign": {"agree": 3, "disagree": 0}, "on_each_pair's_order": {"agree": 3, "disagree": 0}, "mean_difference": 0.09, "mean_absolute_difference_as_percent_of_the_mean_size": 4.7, "mean_absolute_difference_in_changes_between_members_as_percent_of_their_mean_size": 3.8}}}, {"quantity": "the threshold at 0 K of dissociative ionisation, in eV", "methods_and_checks": ["A threshold is the least energy that an electron has to bring for the parts at rest, with no barrier or resonance calculated, and a negative one means that the step gives out energy. Single points in PySCF, in a triple-zeta basis with diffuse functions (quadruple zeta for CCSD(T)), on ωB97X-D3(BJ) structures, with a shared spin–orbit shift and, unless the value is vertical, zero-point energy. A member may never have been made. Each ion has the lowest form that any start reached. Other isomers weren't searched for, and may lie lower. The check that follows covers only the members that are marked as within it. On 16 measured thresholds of dissociative ionisation (of halomethanes, three hydrides and three carbonyls), ωB97M-V is off by a mean of 0.25 eV (2.1%), which passes the limit of 3% that was set beforehand, as do its trends."], "members": [{"member": "e⁻ + GeH2 → GeH⁺ + H + 2 e⁻", "ωB97M-V": 10.58, "PBE0-D3(BJ)": 10.65, "r²SCAN-D4": 10.84, "B2GP-PLYP-D3(BJ)": 10.57, "CCSD(T)": 10.69}, {"member": "e⁻ + GeH2I → GeHI⁺ + H + 2 e⁻", "ωB97M-V": 10.83, "PBE0-D3(BJ)": 10.77, "r²SCAN-D4": 10.85, "B2GP-PLYP-D3(BJ)": 10.73, "CCSD(T)": 10.88}, {"member": "e⁻ + GeH2I2 → GeHI2⁺ + H + 2 e⁻", "ωB97M-V": 10.83, "PBE0-D3(BJ)": 10.69, "r²SCAN-D4": 10.73, "B2GP-PLYP-D3(BJ)": 10.66, "CCSD(T)": 10.82}], "agreement": {"margin": 0.05, "all methods": {"on_each_member's_sign": {"agree": 3, "disagree": 0}, "on_each_pair's_order": {"agree": 0, "disagree": 1, "too_close_to_tell": 2}}, "PBE0-D3(BJ) against ωB97M-V": {"on_each_member's_sign": {"agree": 3, "disagree": 0}, "on_each_pair's_order": {"agree": 1, "disagree": 0, "too_close_to_tell": 2}, "mean_difference": -0.0433, "mean_absolute_difference_as_percent_of_the_mean_size": 0.8, "mean_absolute_difference_in_changes_between_members_as_percent_of_their_mean_size": 84.0}, "r²SCAN-D4 against ωB97M-V": {"on_each_member's_sign": {"agree": 3, "disagree": 0}, "on_each_pair's_order": {"agree": 0, "disagree": 1, "too_close_to_tell": 2}, "mean_difference": 0.06, "mean_absolute_difference_as_percent_of_the_mean_size": 1.2, "mean_absolute_difference_in_changes_between_members_as_percent_of_their_mean_size": 144.0}, "B2GP-PLYP-D3(BJ) against ωB97M-V": {"on_each_member's_sign": {"agree": 3, "disagree": 0}, "on_each_pair's_order": {"agree": 2, "disagree": 0, "too_close_to_tell": 1}, "mean_difference": -0.0933, "mean_absolute_difference_as_percent_of_the_mean_size": 0.9, "mean_absolute_difference_in_changes_between_members_as_percent_of_their_mean_size": 64.0}, "CCSD(T) against ωB97M-V": {"on_each_member's_sign": {"agree": 3, "disagree": 0}, "on_each_pair's_order": {"agree": 2, "disagree": 0, "too_close_to_tell": 1}, "mean_difference": 0.05, "mean_absolute_difference_as_percent_of_the_mean_size": 0.5, "mean_absolute_difference_in_changes_between_members_as_percent_of_their_mean_size": 48.0}}}, {"quantity": "the threshold at 0 K of dissociative attachment, with the electron on what remains, in eV", "methods_and_checks": ["A threshold is the least energy that an electron has to bring for the parts at rest, with no barrier or resonance calculated, and a negative one means that the step gives out energy. Single points in PySCF, in a triple-zeta basis with diffuse functions (quadruple zeta for CCSD(T)), on ωB97X-D3(BJ) structures, with a shared spin–orbit shift and, unless the value is vertical, zero-point energy. A member may never have been made. Each ion has the lowest form that any start reached. Other isomers weren't searched for, and may lie lower. Thresholds of attachment aren't checked against measurements."], "members": [{"member": "e⁻ + GeH2 → GeH⁻ + H", "ωB97M-V": 1.84, "PBE0-D3(BJ)": 1.59, "r²SCAN-D4": 1.5, "B2GP-PLYP-D3(BJ)": 1.76, "CCSD(T)": 1.77}, {"member": "e⁻ + GeH2I → GeHI⁻ + H", "ωB97M-V": 0.37, "PBE0-D3(BJ)": 0.36, "r²SCAN-D4": 0.4, "B2GP-PLYP-D3(BJ)": 0.4, "CCSD(T)": 0.4}, {"member": "e⁻ + GeH2I2 → GeHI2⁻ + H", "ωB97M-V": -0.07, "PBE0-D3(BJ)": -0.06, "r²SCAN-D4": -0.04, "B2GP-PLYP-D3(BJ)": -0.01, "CCSD(T)": 0.03}], "agreement": {"margin": 0.05, "all methods": {"on_each_member's_sign": {"agree": 2, "disagree": 0, "too_close_to_tell": 1}, "on_each_pair's_order": {"agree": 3, "disagree": 0}}, "PBE0-D3(BJ) against ωB97M-V": {"on_each_member's_sign": {"agree": 3, "disagree": 0}, "on_each_pair's_order": {"agree": 3, "disagree": 0}, "mean_difference": -0.0833, "mean_absolute_difference_as_percent_of_the_mean_size": 11.8, "mean_absolute_difference_in_changes_between_members_as_percent_of_their_mean_size": 13.6}, "r²SCAN-D4 against ωB97M-V": {"on_each_member's_sign": {"agree": 2, "disagree": 0, "too_close_to_tell": 1}, "on_each_pair's_order": {"agree": 3, "disagree": 0}, "mean_difference": -0.0933, "mean_absolute_difference_as_percent_of_the_mean_size": 17.5, "mean_absolute_difference_in_changes_between_members_as_percent_of_their_mean_size": 19.4}, "B2GP-PLYP-D3(BJ) against ωB97M-V": {"on_each_member's_sign": {"agree": 2, "disagree": 0, "too_close_to_tell": 1}, "on_each_pair's_order": {"agree": 3, "disagree": 0}, "mean_difference": 0.00333, "mean_absolute_difference_as_percent_of_the_mean_size": 7.5, "mean_absolute_difference_in_changes_between_members_as_percent_of_their_mean_size": 7.3}, "CCSD(T) against ωB97M-V": {"on_each_member's_sign": {"agree": 2, "disagree": 0, "too_close_to_tell": 1}, "on_each_pair's_order": {"agree": 3, "disagree": 0}, "mean_difference": 0.02, "mean_absolute_difference_as_percent_of_the_mean_size": 8.8, "mean_absolute_difference_in_changes_between_members_as_percent_of_their_mean_size": 8.9}}}]}